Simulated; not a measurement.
{"formula": "CaBiGaO4", "space_group": "Cmcm", "property": "orbital make-up of the electronic states", "method": {"name": "r²SCAN, with Löwdin's projections of the states", "program": "our DFT code", "known_error": "In our tests on 61 crystals, our DFT code and VASP agreed within 0.05 eV on a centre and 1 point on a share nine times in ten, but another choice of orbitals often changes a share by 10 to 60% of itself, and typically moves a centre by 0.1 eV, or by 0.3 for an early metal's d and 0.7 for a metal's p."}, "notes": ["Our DFT code projects the states on free atoms' orbitals, made orthogonal by Löwdin's method, and our own script averages over energy, so counts and shares are approximate.", "A shell's centre is the mean energy of the middle 80% of its filled states, over all its element's atoms, and its marks are the means around their 10% and 90% points. Its count includes its share of the bonds, so a formally empty shell has one too.", "What a shell has below the lowest energy that is counted, as in the 2s bands of N, O and F, is left out, so its count can be short.", "Energies are from the valence-band top, and states are counted down to −12 eV, or −17 for Bi 6s and Ga 4s. A shell may have gaps between its marks, so its centre is a mean and needn't be a level. Weight in a distant band can pull a mark far out, and the centre too.", "The shares of the highest filled and the lowest empty state are means over any states that are degenerate with them. Those within 0.3 eV can differ, since a flatter band nearby can outweigh that state.", "The rest of the states lies in shells that aren't named, such as most elements' outer s, or in no orbital, as between the atoms. Most metals' empty p shells aren't projected on, so their neighbours' counts and shares take in part of that weight.", "The empty d shell of Ca is projected on for the shares, and not for the counts.", "The d shell of Ca is wide enough to take in part of the neighbours' states, so its weight in the filled states can be too high.", "These states are calculated without spin–orbit coupling, which would split Bi 6p.", "The remaining notes are on the crystal's structure and ground state.", "With spin–orbit coupling a gap in r²SCAN is usually too narrow, so it needn't be nearer the real one than the gap without."], "structure": {"cell": {"a": 5.982, "b": 9.506, "c": 7.25}, "sites": [["Ca", "4a", 0, 0, 0], ["Bi", "4c", 0, 0.3312, 0.25], ["Ga", "4c", 0, 0.6508, 0.25], ["O", "8f", 0, 0.2415, 0.5453], ["O", "8g", 0.2301, 0.5118, 0.25]], "relaxed_in": "r²SCAN", "starting_structure": "a calculated one from the Alexandria database"}, "values": {"filled_shells": {"Bi 6s": {"electrons_per_atom": 1.7, "centre_eV": -8.75, "lower_mark_eV": -10.1, "upper_mark_eV": -0.9}, "Bi 6p": {"electrons_per_atom": 1.3, "centre_eV": -3.9, "lower_mark_eV": -5.1, "upper_mark_eV": -2.2}, "Ga 4s": {"electrons_per_atom": 0.5, "centre_eV": -5.82, "lower_mark_eV": -6.5, "upper_mark_eV": -4.5}, "Ga 4p": {"electrons_per_atom": 0.8, "centre_eV": -3.84, "lower_mark_eV": -5.9, "upper_mark_eV": -1.8}, "O 2p": {"electrons_per_atom": 5.1, "centre_eV": -2.72, "lower_mark_eV": -5.1, "upper_mark_eV": -0.9}}, "shares_within_0.3_eV_of_the_valence_band_top_percent": {"O 2p": 79, "Bi 6s": 14, "Bi 6p": 2, "Ca 3d": 1, "Ga 4p": 1, "the rest": 3}, "shares_within_0.3_eV_of_the_conduction_band_bottom_percent": {"Bi 6p": 64, "O 2p": 12, "Ga 4p": 11, "Ca 3d": 2, "the rest": 10}, "shares_of_the_highest_filled_state_percent": {"O 2p": 78, "Bi 6s": 17, "Ca 3d": 2, "Bi 6p": 1, "Ga 4p": 1, "the rest": 3}, "shares_of_the_lowest_empty_state_percent": {"Bi 6p": 65, "Ga 4p": 13, "O 2p": 11, "Ca 3d": 2, "the rest": 9}}, "ground_state": {"method": "r²SCAN", "program": "our DFT code", "energy_above_hull_meV_per_atom": 92, "magnetic_order": "none"}, "notes_on_the_results": {"notes": ["The remaining notes are on the crystal's structure and ground state.", "Without spin–orbit coupling, a wide gap in r²SCAN of an oxide of Bi is typically within about 10% of the measured edge of absorption."]}, "run_times": {"this_property": ["Our DFT code, r²SCAN single point with density of states, 2 runs (14 atoms, 100 k-points, 968-point k-mesh for the density of states): 17 to 19 s each on 16 vCPUs (AMD EPYC).", "Of these, the runs added for the analysis of the shells (methods run: r²SCAN) used 4.5 vCPU-minutes.", "Of these, the runs added for the analysis of the band edges (methods run: r²SCAN) used 5.1 vCPU-minutes.", "A calculation may also rest on runs that weren't added for it."]}}